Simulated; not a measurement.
{"series": "CN* → C* + N* on NiAl(110)", "what_changes": "the layer that covers the face", "about": "These values are gathered from the members' own records, and the series may have further members that aren't given here. A pair of members is compared in the methods that have both. The methods disagree on it if two put it in opposite orders, each by more than any stated margin, and it's otherwise too close to tell if one is within that margin. Signs are counted likewise. A percentage is null where the mean size is within the margin. Agreement between methods doesn't show that they're right.", "quantities": [{"quantity": "the top above the reactants, in eV", "methods_and_checks": ["Plane-wave PAW DFT. rev-vdW-DF2 made the structures and vibrations, from starts that learned potentials proposed, and r²SCAN+rVV10, optB88-vdW and RPBE are single points on those structures. optB88-vdW is close kin to rev-vdW-DF2, so their agreement shows little. RPBE has no dispersion, so it binds large fragments too weakly, to the slab and to each other. A star marks what is adsorbed. Energies are electronic, with no zero-point energy unless they say so. PET-MAD ran with D3 dispersion. A covered cell keeps its whole layer, and no barrier to getting through that is counted. Against 15 barriers of small molecules on Ru, Rh, Ir and NiAl, derived from measurements (three are those of functionals that match molecular beams, one of them RPBE), the mean absolute error was 0.41 eV (46% of the mean size) in rev-vdW-DF2, 0.50 (55%) in r²SCAN+rVV10, 0.35 (39%) in optB88-vdW and 0.16 (18%) in RPBE. On average rev-vdW-DF2 put the 7 from the gas 0.56 eV (77%) too low, the 5 splittings on the surface 0.29 eV (31%) too low and the 3 recombinations 0.28 eV (22%) too high. In rev-vdW-DF2, 29 differences between them of over 0.2 eV (0.87 on average) were 58% off, and 86% had the right sign. So rev-vdW-DF2 missed our pass mark (0.2 eV and 25%, with differences under 50% off and 85% right in sign). RPBE met it. Trends between faces are barely tested. No measured case had a halogen, a precursor or a large ligand, or was on Mo or a silicide. That check is of clean faces. Among spectators only two values were checked, water's binding among O on Ru and CO's barrier to burning among O on Rh (with 0.44 of a layer, against the measured 0.5), and the mean absolute error was 0.18 eV (20% of the mean size) in rev-vdW-DF2, 0.33 (37%) in r²SCAN+rVV10, 0.18 (21%) in optB88-vdW and 0.27 (30%) in RPBE. These are too few for a pass."], "members": [{"member": "none", "rev-vdW-DF2": 1.89, "r²SCAN+rVV10": 2.04, "optB88-vdW": 1.87, "RPBE": 1.99}, {"member": "O*, 10 in the cell, or 10.7 a nm²", "note": "Its own record lists doubts.", "rev-vdW-DF2": 2.03, "r²SCAN+rVV10": 2.14, "optB88-vdW": 1.85, "RPBE": 2.34}], "agreement": {"margin": 0.05, "all methods but RPBE": {"on_each_member's_sign": {"agree": 2, "disagree": 0}, "on_each_pair's_order": {"agree": 0, "disagree": 0, "too_close_to_tell": 1}}, "all methods": {"on_each_member's_sign": {"agree": 2, "disagree": 0}, "on_each_pair's_order": {"agree": 0, "disagree": 0, "too_close_to_tell": 1}}, "r²SCAN+rVV10 against rev-vdW-DF2": {"on_each_member's_sign": {"agree": 2, "disagree": 0}, "on_each_pair's_order": {"agree": 1, "disagree": 0}, "mean_difference": 0.13, "mean_absolute_difference_as_percent_of_the_mean_size": 6.6, "mean_absolute_difference_in_changes_between_members_as_percent_of_their_mean_size": 28.6}, "optB88-vdW against rev-vdW-DF2": {"on_each_member's_sign": {"agree": 2, "disagree": 0}, "on_each_pair's_order": {"agree": 0, "disagree": 0, "too_close_to_tell": 1}, "mean_difference": -0.1, "mean_absolute_difference_as_percent_of_the_mean_size": 5.1, "mean_absolute_difference_in_changes_between_members_as_percent_of_their_mean_size": 114.3}, "RPBE against rev-vdW-DF2": {"on_each_member's_sign": {"agree": 2, "disagree": 0}, "on_each_pair's_order": {"agree": 1, "disagree": 0}, "mean_difference": 0.205, "mean_absolute_difference_as_percent_of_the_mean_size": 10.5, "mean_absolute_difference_in_changes_between_members_as_percent_of_their_mean_size": 150.0}}}]}